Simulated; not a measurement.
{"formula": "Ru2P", "space_group": "Pnma", "property": "surface energy and work function", "of": {"face": "(2 1 0)", "termination": "RuP, with Ru at 0.49 Å beneath it as cut"}, "method": {"name": "r²SCAN on a slab", "program": "dft", "known_error": "In our r²SCAN tests, work functions were 0.2 eV too low on average and up to 0.7 (37 faces of 16 crystals), and five elements' mean surface energies within 21% of measurement; compounds' are untested."}, "notes": ["The surface stress is rough: in our test on one face of a metal, it went from 0.8 to 1.9 N/m with the mesh and the thickness.", "The cut breaks 23.6 Ru–P (2.28 to 2.90 Å) and 23.6 Ru–Ru (2.71 to 2.86 Å) bonds per nm², for the two new faces together.", "The slab is bare and stoichiometric. A learned potential (PET-OMat) chose its cut and starting positions, from which r²SCAN relaxed it. A reconstruction may have been missed, and no other thickness was tried."], "caution": "The crystal's structure or ground state is in some doubt; see the notes after the results.", "structure": {"cell": {"a": 5.842, "b": 3.86, "c": 6.992}, "sites": [["Ru", "4c", 0.0133, 0.25, 0.1503], ["Ru", "4c", 0.1387, 0.25, 0.5788], ["P", "4c", 0.2502, 0.25, 0.8891]], "relaxed_in": "r²SCAN", "starting_structure": "a measured one from the Crystallography Open Database", "slab": {"atoms": 60, "thickness_A": 11.6, "surface_cell": {"a": 6.99, "b": 9.68, "gamma": 90.0}}}, "values": {"surface_energy_J_per_m2": 1.85, "work_function_eV": 4.76, "tensile_surface_stress_averaged_over_directions_N_per_m": 3.9, "outer_atoms_move_out_from_slab_middle_A": {"Ru": -0.32, "P": -0.1}}, "ground_state": {"method": "r²SCAN", "program": "dft", "energy_above_hull_meV_per_atom": 21, "magnetic_order": "none"}, "notes_on_the_results": {"notes": ["The remaining notes are on the crystal's structure and ground state.", "Learned potentials relaxed some other structures of this formula and put them higher, and DFT didn't calculate them, so one may still be lower."]}, "run_times": {"this_property": ["The learned potential PET-OMat, first guess at the structure, which DFT may not use (12 atoms): 17 s on 4 vCPUs (AMD EPYC).", "The learned potential PET-OMat, screening and relaxations of candidate slabs, 3 runs (at most 112 atoms): from 39 s (1 face) to 2.6 min (12 faces) on 16 vCPUs (Intel Xeon), summing to 3.9 min.", "r²SCAN relaxation in a fixed cell, 4 runs (cell with vacuum): from 30 s (24 atoms, 70 k-points, 6 steps) to 78 s (60 atoms, 24 k-points, 6 steps) on 16 vCPUs (AMD EPYC), summing to 3.2 min.", "r²SCAN single point, 7 runs: from 9 s (12 atoms, 1,344 k-points) to 64 s (60 atoms, 48 k-points, cell with vacuum) on 16 vCPUs, summing to 3.4 min.", "Together these used 2.8 vCPU-hours.", "These runs were for 4 cuts of its faces together."]}}